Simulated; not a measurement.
{"formula": "LiCaPuF8", "space_group": "C2", "property": "relaxed structure and formation energy", "method": {"name": "r²SCAN", "program": "dft", "known_error": "On compounds of Pa to Cm in our tests, with or without rVV10, it missed over 50 measured formation enthalpies by 0.07 to 0.08 eV per atom and 147 volumes by 2.2% on average."}, "notes": ["A learned potential took the relaxation's first steps, and DFT finished it. No distortion of lower symmetry was looked for, except any that an order of spins or orbitals brings, so the crystal may be unstable against one.", "The values with spin–orbit coupling rest on a further run, with no atom moved and the spins started along c. All the others leave it out. With Pa to Cm we haven't tested the coupling's effect on the formation energy against measurement, and it can differ much between functionals and between programs.", "The hull is built from a list of measured and predicted phases of these elements, in the same method. Most of those were relaxed by a learned potential and then loosely by DFT, which in a few left the potential's cell as it was.", "In our tests the cohesive energies of Th to Cm missed by up to 1 eV per atom.", "The density takes Pu's mass number as 244.", "A label such as F1 counts that element's sites, in the structure's order.", "The formation energy is relative to bcc Li, fcc Ca, distorted δ-Pu (not its usual form, antiferromagnetic in r²SCAN, unlike the real metal) and F₂ molecules.", "Our list of phases has no other structure of this formula, so none was compared.", "A partly filled 5f shell has several states in r²SCAN, and a calculation can end in one that is up to 0.1 eV per atom above the lowest, with another gap and another ranking of the magnetic orders. An order of the 5f electrons can distort a crystal far more here than it really does: in our tests it strained a cubic one by 3.5%.", "The moments on plutonium are the spins alone, without the orbital moment, which opposes the spin and is usually as large or larger. The real moments on plutonium, and their order, may be quite different, or they may vanish.", "Plutonium has no stable isotope, so this crystal is radioactive.", "With spin–orbit coupling a gap in r²SCAN is usually too narrow, so it needn't be nearer the real one than the gap without.", "r²SCAN can choose the wrong magnetic order, or give one to a crystal that really has none."], "caution": "Some of these results are doubtful; see the notes after them.", "values": {"formation_energy_eV_per_atom": -3.566, "energy_above_hull_meV_per_atom": 48, "cohesive_energy_eV_per_atom": 4.83, "band_gap_eV": 1.36, "gap_is_direct": false, "least_direct_gap_eV": 1.42, "density_g_per_cm3": 5.14, "volume_Å3_per_atom": 13.0, "magnetic_order": "ferromagnetic", "kind_of_order_is_decided_in_this_method": false, "net_moment_μB_per_formula_unit": 3.0, "formation_energy_with_spin_orbit_eV_per_atom": -3.598, "band_gap_with_spin_orbit_eV": 1.22, "dimensions_of_bonding": 3, "is_polar": true, "nearest_neighbours_Å": {"Li–F": 1.99, "Pu–F": 2.11, "Ca–F": 2.28}, "neighbours": {"Li": "6 F (2 at 1.99, 2 at 2.02 and 2 at 2.17 Å)", "Ca": "8 F at 2.28 to 2.41 Å", "Pu": "8 F at 2.11 to 2.24 Å", "F1": "1 Pu at 2.11 Å and 1 Ca at 2.31 Å", "F2, F3 and F4": "1 Li at 1.99 to 2.17 Å, 1 Pu at 2.18 to 2.24 Å and 1 Ca at 2.28 to 2.41 Å"}, "shortest_distances_of_other_pairs_Å": {"Li–Pu": 3.42, "Li–Ca": 3.45, "Ca–Pu": 3.72}, "lowest_mixture_of_other_formulas": [{"formula": "LiPuF6", "space_group": "R-3", "share_of_atoms": 0.727, "formation_energy_eV_per_atom": -3.378, "structure_is_from": "OQMD"}, {"formula": "CaF2", "space_group": "Fm-3m", "share_of_atoms": 0.273, "formation_energy_eV_per_atom": -4.245, "structure_is_from": "the Materials Project"}], "energy_above_that_mixture_meV_per_atom": 48}, "structure": {"cell": {"a": 6.712, "b": 10.809, "c": 4.991, "beta": 127.82}, "sites": [["Li", "2a", 0, 0, 0], ["Ca", "2b", 0, 0.3, 0.5], ["Pu", "2a", 0, 0.5621, 0], ["F", "4c", 0.1295, 0.7106, 0.3449], ["F", "4c", 0.1499, 0.1285, 0.888], ["F", "4c", 0.2172, 0.404, 0.0033], ["F", "4c", 0.2172, 0.4744, 0.5001]], "relaxed_in": "r²SCAN", "before_relaxation": {"source": "a calculated one, made by putting other elements into a structure from the Materials Project or the Crystallography Open Database and relaxing it with the learned potential PET-OMat", "space_group": "I-4", "cell": {"a": 5.283, "c": 10.954}, "sites": [["Li", "2a", 0, 0, 0], ["Ca", "2c", 0, 0.5, 0.25], ["Pu", "2b", 0, 0, 0.5], ["F", "8g", 0.1696, 0.2066, 0.6491], ["F", "8g", 0.1834, 0.7251, 0.0786]]}}, "notes_on_the_results": {"notes": ["The lowest orders that were compared lie within 1 meV per magnetic atom of each other, so in this method the crystal would order only below about 10 K, if at all, unless other pairs of spins couple more strongly.", "The crystal's relaxation moved far from the starting structure.", "The crystal's relaxation began in space group I-4 with 11 atoms in the primitive cell, and didn't keep that symmetry.", "Through its 6 F, Li shares edges with 2 Ca and 2 Pu, and corners with 2 Ca and 2 Pu. Through its 8 F, Ca shares edges with 2 Li and 4 Pu, and corners with 2 Li. Through its 8 F, Pu shares edges with 2 Li and 4 Ca, and corners with 2 Li.", "The magnetic order is undecided, since the lowest states are too close to rank with confidence.", "The starting structure's symmetry leaves electrons in a partly filled degenerate level, so strains that split it were tried too, and led to this state.", "Spin–orbit coupling, which the search of orders leaves out, splits an f shell's levels by itself, so the real crystal may gain nothing by distorting.", "The band gap is indirect, from Γ to the zone-boundary point k = (1, 0, −0.5). Both edges of the gap belong to the majority spin. The least direct gap within one spin lies at a point near k = (0.44, 0.11, −0.07). r²SCAN puts the filled 5f levels of plutonium too high and the empty ones too low, so the real gap may be much wider than r²SCAN's, as it was by 1.5 to 2 eV in our tests of three dioxides. Here k is in the reciprocal axes of the conventional cell."]}, "run_times": {"relaxation_and_ground_state": ["The learned potential PET-OMat, first guess at the structure, which DFT may not use (11 atoms): 9 s on 4 vCPUs (AMD EPYC).", "r²SCAN single point, 11 runs: from 28 s (11 atoms, 128 k-points, light settings) to 1.8 min (22 atoms, 64 k-points, spin-polarised, light settings) on 4 vCPUs (Intel Xeon), summing to 12 min.", "r²SCAN single point, 22 runs (spin-polarised): from 19 s (11 atoms, 75 k-points) to 3.6 min (22 atoms, 144 k-points) on 16 vCPUs (Intel Xeon), summing to 23 min.", "r²SCAN relaxation, 5 runs (spin-polarised): from 36 s (11 atoms, 75 k-points, 2 steps) to 6.2 min (22 atoms, 36 k-points, 23 steps) on 16 vCPUs (Intel Xeon), summing to 13 min.", "r²SCAN single point with band energies, 2 runs (11 atoms, 288 k-points, spin-polarised): 55 s (bands at 44 k-points) and 59 s (bands at 129 k-points) on 16 vCPUs (Intel Xeon).", "r²SCAN single point with band energies (11 atoms, 45 k-points, bands at 18 k-points, spin-polarised): 73 s on 4 vCPUs (Intel Xeon).", "r²SCAN+SOC single point with band energies, 2 runs (11 atoms, 45 k-points): 83 s (bands at 18 k-points) and 4.8 min (with a search for the band edges over many further k-points) on 16 vCPUs (Intel Xeon).", "Together these used 13 vCPU-hours."]}}